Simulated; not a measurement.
{"formula": "TiTa2S6", "space_group": "C2/m", "property": "band gap", "method": {"name": "HSE06, without phonons or spin–orbit coupling, but for the values that name the coupling", "program": "dft", "known_error": "In our tests HSE06 closed several narrow gaps, of up to 0.3 eV, and an optical one of 0.75 eV. A zero can also be false where the real crystal has a lower symmetry."}, "notes": ["The calculation keeps the crystal's symmetry, so it could miss a gap that needs orbitals or charges to order, or atoms to pair."], "values": {"band_gap_eV": 0.0, "band_gap_with_spin_orbit_eV": 0.0}, "structure": {"cell": {"a": 15.539, "b": 3.375, "c": 7.171, "beta": 108.05}, "sites": [["Ti", "2a", 0, 0, 0], ["Ta", "4i", 0.3362, 0, 0.6692], ["S", "4i", 0.1647, 0, 0.0831], ["S", "4i", 0.168, 0, 0.5848], ["S", "4i", 0.4995, 0, 0.7548]], "relaxed_in": "r²SCAN+rVV10", "starting_structure": "a calculated one from the Alexandria database"}, "ground_state": {"method": "r²SCAN+rVV10", "program": "dft", "energy_above_hull_meV_per_atom": 15, "band_gap_eV": 0.0, "band_gap_with_spin_orbit_eV": 0.0, "magnetic_order": "none"}, "notes_on_the_results": {"notes": ["When HSE06 is made self-consistent with spin–orbit coupling, there is still no gap."]}, "run_times": {"this_property": ["HSE06 single point with band energies (9 atoms, 96 k-points, bands at 11 k-points): 26 s on 16 vCPUs (AMD EPYC).", "HSE06 single point (9 atoms, 96 k-points): 16 s on 16 vCPUs (AMD EPYC).", "r²SCAN+SOC single point with band energies (9 atoms, 160 k-points, with a search for the band edges over many further k-points): 13 s on 16 vCPUs (AMD EPYC).", "HSE06+SOC single point with band energies (9 atoms, 96 k-points, bands at 2 k-points): 2.7 min on 16 vCPUs (AMD EPYC).", "r²SCAN single point (9 atoms, 60 k-points): 7 s on 4 vCPUs (AMD EPYC).", "r²SCAN single point (9 atoms, 525 k-points): 9 s on 16 vCPUs (AMD EPYC).", "r²SCAN single point with band energies (9 atoms, 288 k-points, bands at 386 k-points): 13 s on 16 vCPUs (AMD EPYC).", "Together these used 64 vCPU-minutes."]}}